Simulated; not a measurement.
{"formula": "K2HgZnBr6", "space_group": "R3", "property": "electric field gradients and quadrupole couplings", "method": {"name": "r²SCAN+rVV10", "program": "dft", "known_error": "These runs use's own PAW data, which differ from the ground state's."}, "notes": ["The gradients are for atoms at rest. Vzz is the tensor's principal value of largest size. A coupling is the size of eQVzz/h, for the isotope's tabulated quadrupole moment Q (Stone, IAEA, INDC(NDS)-0833, 2021). A site's number counts its element's sites in the structure's order.", "Spin–orbit coupling is left out, which can move the gradients at and beside Hg. In our tests it moved some heavy elements' by next to nothing, and Bi's in Bi₂Se₃ by over half.", "We haven't compared a gradient at Hg with measurement, so the known error doesn't cover it.", "The remaining notes are on the crystal's structure and ground state.", "The gap of a halide in r²SCAN+rVV10 is typically 25 to 35% too narrow, by our tests.", "With spin–orbit coupling a gap in r²SCAN+rVV10 is usually too narrow, so it needn't be nearer the real one than the gap without."], "caution": "The crystal's structure or ground state is in some doubt; see the notes after the results.", "structure": {"cell": {"a": 7.672, "c": 19.126}, "sites": [["K", "3a", 0, 0, 0], ["K", "3a", 0, 0, 0.492], ["Hg", "3a", 0, 0, 0.2224], ["Zn", "3a", 0, 0, 0.7228], ["Br", "9b", 0.0578, 0.7571, 0.8662], ["Br", "9b", 0.0838, 0.3327, 0.3648]], "relaxed_in": "r²SCAN+rVV10", "starting_structure": "a calculated one from the Alexandria database"}, "values": {"sites": {"K1": {"Vzz_1e21_V_per_m2": 0.94, "asymmetry": 0.0, "isotope": "39K", "quadrupole_coupling_size_MHz": 1.37, "highest_NQR_line_MHz": 0.684}, "K2": {"Vzz_1e21_V_per_m2": 0.96, "asymmetry": 0.0, "isotope": "39K", "quadrupole_coupling_size_MHz": 1.41, "highest_NQR_line_MHz": 0.703}, "Hg": {"Vzz_1e21_V_per_m2": 49.0, "asymmetry": 0.0, "Vzz_axis": "along c", "isotope": "201Hg", "quadrupole_coupling_size_MHz": 458, "highest_NQR_line_MHz": 229}, "Zn": {"Vzz_1e21_V_per_m2": 12.7, "asymmetry": 0.0, "isotope": "67Zn", "quadrupole_coupling_size_MHz": 37.3, "highest_NQR_line_MHz": 11.2}, "Br1": {"Vzz_1e21_V_per_m2": 36.1, "asymmetry": 0.03, "isotope": "79Br", "quadrupole_coupling_size_MHz": 269, "highest_NQR_line_MHz": 135}, "Br2": {"Vzz_1e21_V_per_m2": 26.9, "asymmetry": 0.05, "isotope": "79Br", "quadrupole_coupling_size_MHz": 201, "highest_NQR_line_MHz": 101}}}, "ground_state": {"method": "r²SCAN+rVV10", "program": "dft", "energy_above_hull_meV_per_atom": 78, "magnetic_order": "none"}, "notes_on_the_results": {"notes": ["The remaining notes are on the crystal's structure and ground state.", "The crystal's relaxation moved far from the starting structure."]}, "run_times": {"this_property": ["r²SCAN+rVV10 single point with electric field gradients (10 atoms, 5×5×5 k-mesh): 29 s on 4 vCPUs (Intel Xeon)."]}}